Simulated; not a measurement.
{"formula": "K3B6O10Br", "space_group": "R3m", "property": "point defect", "of": {"defect": "Si on B's site", "site": ["B", "9b", 0.2461, 0.7539, 0.3359]}, "method": {"name": "r²SCAN supercell at one k-point, searched from several starting structures in PBEsol, corrected for its size, and set against HSE06's band edges", "program": "VASP 6.6.1, with our DFT code for the band edges and the permittivity, and pydefect 0.10.1 for the correction"}, "notes": ["Charges from +1 to −1 were calculated, in a supercell of 80 atoms whose images lie 10.1 Å apart. There, at one mean-value k-point, away from Γ, VASP relaxed twelve defect structures with PBEsol, and then, with r²SCAN, the best at each charge that the defect held. A relaxation stops, often at its first step in the second functional, once it is predicted to gain under 4 meV more in the first or 8 meV in the second, and that gain is counted. One that runs out of steps may have up to 50 meV left. The size correction (after Kumagai and Oba) uses a static permittivity of 4.9 to 5.1 by axis. Of two sites it is on the one that is lowest at a charge of +1, by 0.82 eV in PBEsol. Its other charges were started only there, and on another site its levels may differ.", "The remaining notes are on the crystal's structure and ground state.", "The gap in r²SCAN is typically 20 to 30% too narrow, by our tests."], "caution": "Some of these results are doubtful; see the notes after them.", "values": {"host_band_gap_eV": 6.65, "stable_charges": [1, -1], "transition_levels": [{"charges": "+1/-1", "above_valence_band_eV": 5.01, "below_conduction_band_eV": 1.64}], "formation_energy_with_fermi_level_at_valence_band_top_eV": {"+1": -2.34, "0": 2.82, "-1": 7.69}, "formation_energy_with_fermi_level_in_mid_gap_eV": 0.99, "growth_for_these_energies": {"favours_the_defect": "most", "chemical_potentials_from_elements_at_0_K_eV": {"Si": -0.52, "B": -0.15}, "in_equilibrium_with": ["solid KBr from the Materials Project", "solid K₂B₄O₇ from the Materials Project", "solid B₆O from the Materials Project", "solid KSi₂BO₆ from the Materials Project"]}, "capture_of_a_carrier": {"charge_before": -1, "captures": "hole", "zero_phonon_line_eV": 4.87, "relaxation_energy_eV": 2.04, "mean_phonon_energy_meV": 98, "huang_rhys_factor": 20.8, "classical_barrier_to_nonradiative_capture_eV": 0.98, "emission_peak_if_radiative_eV": 2.83, "emission_width_at_300_K_eV": 1.08}}, "structure": {"cell": {"a": 10.114, "c": 8.859}, "sites": [["K", "9b", 0.1527, 0.8473, 0], ["B", "9b", 0.1501, 0.8499, 0.5538], ["B", "9b", 0.2461, 0.7539, 0.3359], ["O", "3a", 0, 0, 0.6624], ["O", "9b", 0.2222, 0.7778, 0.4928], ["O", "18c", 0.1002, 0.4328, 0.2572], ["Br", "3a", 0, 0, 0.2205]], "relaxed_in": "r²SCAN", "starting_structure": "a measured one from the Crystallography Open Database"}, "ground_state": {"method": "r²SCAN", "program": "our DFT code", "energy_above_hull_meV_per_atom": 0, "magnetic_order": "none"}, "notes_on_the_results": {"notes": ["Aligned by the mean electrostatic potential, HSE06's valence-band top lies 0.49 eV below r²SCAN's, and its conduction-band bottom 0.23 eV above r²SCAN's, whose gap is 5.93 eV with the supercell's settings. Unless it is said below, a deep level stays put while those edges move, so its depth changes by that edge's shift.", "The level (+1/−1) takes more than one electron at once (negative U), and there the charge 0 lies 0.15 eV higher.", "At a charge of +1, it has 4 O at 1.60 to 1.64 Å, where B had 4 O at 1.45 to 1.53 Å. At a charge of −1, it has 3 O at 1.65 to 1.67 Å and 1 B at 1.95 Å, where B had 4 O at 1.45 to 1.53 Å (of which 1 O is now 2.07 Å away), and lies 0.5 Å off the site.", "At a charge of −1 the defect can capture a hole from the valence-band top, which frees 4.87 eV. The atoms then move, by 2.6 amu^½ Å in mass-weighted distance, and give 2.04 eV to phonons, so the emission peaks at 2.83 eV. Of that relaxation, 0.35 eV is the correction for the cell's size, mostly for the ions' polarisation beyond it. The motion and its forces are only those within the cell. By the forces that set off that motion, the phonons' mean energy is 98 meV, and so the Huang–Rhys factor is 21. That makes the band 1.05 eV wide at half its height in the cold, and 1.08 eV at 300 K. The two states' parabolas cross 0.98 eV up, which is the classical barrier to capture without light. Any error in HSE06's gap passes into these energies. This capture is at the level (0/−1), 4.87 eV above the valence-band top and 1.79 eV below the conduction-band bottom. That isn't among the levels above, since the state at a charge of 0 misses being stable by 0.15 eV where it comes nearest. In that state, with one unpaired electron and 65% of the atoms' spin on one B, one O and one Si, it has 4 O at 1.63 to 1.76 Å, where B had 4 O at 1.45 to 1.53 Å, and lies 0.3 Å off the site. Stiff modes rule the phonons' mean energy, so the Huang–Rhys factor is a lower bound. The hole is taken from its band's edge, though by this method it first traps itself in this crystal, by 0.72 eV, which would lower the zero-phonon line by as much. In our tests in GaN, this method's emission peaks were 0.15 to 0.9 eV too low.", "Br₂ and O₂ are taken as no richer than at 1000 K and 1 bar, and all else is at 0 K. With the Fermi level less than 2.34 eV above the valence-band top its energy is below zero, so it would form until it had pushed the Fermi level back.", "Only the nearest neighbours are listed, so longer bonds may be left out. HSE06 often makes so wide a gap too narrow, by a few tenths of an eV or, in the widest, by over 2 eV, so levels may lie further from one edge or both than is given, and one just inside the true gap may be missed. The edges' error also passes into the formation energies of charged states, and of those with a shallow or localised carrier."], "on_the_method": {"known_error": "Twenty donors' levels were 0.15 eV from measured ones on average, but the seven deeper than 0.1 eV were 0.4 off and the worst 1.4; formation energies were 0.5 eV off for Schottky and Frenkel pairs, nearly all in halides, and a like calculation of neutral oxygen vacancies was 0.8 eV off."}}, "run_times": {"this_property": ["Our DFT code, r²SCAN single point (20 atoms, 54 k-points): 11 s on 4 vCPUs (AMD EPYC).", "Our DFT code, HSE06 single point (20 atoms, 3×3×3 k-mesh): 18 s on 16 vCPUs (Intel Xeon).", "Our DFT code, r²SCAN single point with band energies (20 atoms, 100 k-points, bands at 4 k-points): 15 s on 4 vCPUs (Intel Xeon).", "Our DFT code, r²SCAN DFPT Γ-point phonons, permittivity and Born charges with their ground state (20 atoms, 54 k-points, further k-points of its own for the field's response): 35 s on 16 vCPUs (AMD EPYC).", "pydefect, finite-size charge corrections, 12 runs: 2 to 3 s each on 4 vCPUs, summing to 30 s.", "Its runs, timed or not, include those on the perfect crystal, and any on an element, but not those behind its hull of competing phases."]}}